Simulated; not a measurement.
{"formula": "Cu3Fe4AmO12", "space_group": "Im-3", "property": "relaxed structure and formation energy", "method": {"name": "r²SCAN+U (U = 2.5 eV on Fe)", "program": "dft", "known_error": "On oxides and halides with a U in our tests, it missed measured formation enthalpies by 0.03 eV per atom and volumes by 1% on average."}, "notes": ["DFT took every step of the relaxation. No distortion of lower symmetry was looked for, except any that an order of spins or orbitals brings, so the crystal may be unstable against one.", "The values with spin–orbit coupling rest on a further run, with no atom moved and the spins started along c. All the others leave it out. With Pa to Cm we haven't tested the coupling's effect on the formation energy against measurement, and it can differ much between functionals and between programs.", "The hull is built from a list of measured and predicted phases of these elements, in the same method. Most of those were relaxed by a learned potential and then loosely by DFT, which in a few left the potential's cell as it was.", "The energies of the metals with a U, and of O₂, F₂ and Cl₂, each have a shift that is fitted to measured formation enthalpies.", "The density takes Am's mass number as 243.", "The states at the Fermi level are averaged over about 0.1 eV.", "Our list of phases has no other structure of this formula, so none was compared.", "Nearly all the compounds of Am from which the hull is built are copies of like elements' compounds, so a missing competing phase is likelier than usual.", "r²SCAN binds monovalent Cu in oxides too weakly against divalent Cu and the metal, by about 0.1 eV for each Cu atom in our test against measurement. So it makes Cu₂O unstable against CuO and Cu, though the real one is stable.", "A partly filled 5f shell has several states in r²SCAN, and a calculation can end in one that is up to 0.1 eV per atom above the lowest, with another gap and another ranking of the magnetic orders. In our tests against measurement, r²SCAN bound trivalent americium too weakly, by about 0.8 eV for each Am atom, and tetravalent by 0.4. So it can make americium divalent where it really isn't.", "The moments on americium are the spins alone, without the orbital moment. In trivalent americium, the usual kind, the orbital moment cancels the spin, so americium may really have no moment.", "Americium has no stable isotope, so this crystal is radioactive.", "r²SCAN+U can choose the wrong magnetic order, or give one to a crystal that really has none."], "caution": "Some of these results are doubtful; see the notes after them.", "structure": {"cell": {"a": 7.393}, "sites": [["Cu", "6b", 0, 0.5, 0.5], ["Fe", "8c", 0.25, 0.25, 0.25], ["Am", "2a", 0, 0, 0], ["O", "24g", 0, 0.1654, 0.307]], "relaxed_in": "r²SCAN+U (U = 2.5 eV on Fe)", "before_relaxation": {"source": "a guess, made by putting other elements into another crystal's structure, with its cell estimated from like compounds, by learned potentials and a fit to DFT's volumes", "left_out_as_compressed": true, "compared_with": "the relaxed cell, which is over 3% larger"}}, "values": {"formation_energy_eV_per_atom": -1.55, "energy_above_hull_meV_per_atom": 43, "band_gap_eV": 0.0, "states_at_fermi_level_per_eV_per_atom": 0.61, "unenhanced_sommerfeld_coefficient_mJ_per_K2_per_mol_of_atoms": 1.44, "density_g_per_cm3": 6.98, "volume_Å3_per_atom": 10.1, "magnetic_order": "antiferromagnetic", "kind_of_order_is_decided_in_this_method": true, "net_moment_μB_per_formula_unit": 0.0, "formation_energy_with_spin_orbit_eV_per_atom": -1.566, "band_gap_with_spin_orbit_eV": 0.0, "states_at_fermi_level_with_spin_orbit_per_eV_per_atom": 0.33, "dimensions_of_bonding": 3, "is_polar": false, "nearest_neighbours_Å": {"Cu–O": 1.88, "Fe–O": 2.0, "Am–O": 2.58}, "neighbours": {"Cu": "4 O at 1.88 Å [CuO₄ square, angles 81 to 99°]", "Fe": "6 O at 2.00 Å [FeO₆ octahedron]", "Am": "12 O at 2.58 Å [AmO₁₂ icosahedron]", "O": "1 Cu at 1.88 Å, 2 Fe at 2.00 Å and 1 Am at 2.58 Å"}, "shortest_distances_of_other_pairs_Å": {"Cu–Fe": 3.2, "Fe–Am": 3.2, "Cu–Cu": 3.7, "Cu–Am": 3.7, "Fe–Fe": 3.7}, "lowest_mixture_of_other_formulas": [{"formula": "Fe2O3", "space_group": "R-3c", "share_of_atoms": 0.5, "formation_energy_eV_per_atom": -1.703, "structure_is_from": "the Materials Project"}, {"formula": "Cu3O4", "space_group": "P2_1/c", "share_of_atoms": 0.35, "formation_energy_eV_per_atom": -0.753, "structure_is_by_analogy": true}, {"formula": "AmO2", "space_group": "Fm-3m", "share_of_atoms": 0.15, "formation_energy_eV_per_atom": -3.191}], "energy_above_that_mixture_meV_per_atom": 43}, "notes_on_the_results": {"notes": ["Through its 4 O, Cu shares edges with 2 Am, and corners with 8 Fe. Through its 6 O, Fe shares faces with 2 Am, and corners with 6 Cu and 6 Fe (Fe–O–Fe 136°). Through its 12 O, Am shares faces with 8 Fe, and edges with 6 Cu.", "The formation energy is relative to fcc Cu, Fe's fitted energy, distorted double hcp Am (antiferromagnetic in r²SCAN, unlike the real metal) and O₂'s fitted energy.", "The relaxed crystal is itself among the listed phases, one built by analogy with a form of SmCu₃Fe₄O₁₂.", "Occupations of the d shells' natural orbitals, out of 1 for each spin, with U = 2.5 eV on Fe: Fe, majority 1.00, 0.99 × 2, 0.98 × 2 and minority 0.27 × 2, 0.11, 0.09 × 2.", "The electrons with a U may settle in several states, and this is the lowest that a search found in this cell.", "Its Fermi level lies about 0.1 eV above a gap of about 0.5 eV, with 4 electrons between them for every 40 atoms. r²SCAN puts the filled 5f levels of americium too high and the empty ones too low, which can close a gap.", "Spin–orbit coupling's change in the states at the Fermi level is so large that it may come from a sharp peak in the density of states, and is then unreliable.", "The crystal comes out as a metal with its U, which suits insulators: a U favours moments, and an order of charges or orbitals that would open a gap can be missed."]}, "run_times": {"relaxation_and_ground_state": ["r²SCAN+U single point, 11 runs (spin-polarised): from 37 s (20 atoms, 4×4×4 k-mesh) to 2.2 min (40 atoms, 3×3×3 k-mesh, light settings) on 4 vCPUs, summing to 11 min.", "r²SCAN+U single point, 28 runs (spin-polarised): from 27 s (20 atoms, 5×5×5 k-mesh, light settings) to 3.0 min (40 atoms, 250 k-points) on 16 vCPUs, summing to 32 min.", "r²SCAN+U search for the lowest filling of the orbitals, 3 runs (spin-polarised, light settings): from 20 s to 1.7 min (both of those: 20 atoms, 3×3×3 k-mesh) on 4 vCPUs (Intel Xeon), summing to 2.8 min.", "r²SCAN+U relaxation, 4 runs (spin-polarised): from 86 s (20 atoms, 6×6×6 k-mesh, 7 steps) to 7.2 min (20 atoms, 6×6×6 k-mesh, 9 steps) on 16 vCPUs, summing to 14 min.", "r²SCAN+U single point with band energies (40 atoms, 250 k-points, bands at 48 k-points, spin-polarised): 3.8 min on 16 vCPUs (Intel Xeon).", "r²SCAN+U single point with density of states (40 atoms, 54 k-points, 432-point k-mesh for the density of states, spin-polarised): 84 s on 16 vCPUs (Intel Xeon).", "r²SCAN+U+SOC single point with density of states, with its SCF unconverged (40 atoms, 54 k-points, 432-point k-mesh for the density of states): 52 min on 16 vCPUs (Intel Xeon).", "r²SCAN+U+SOC single point with density of states (40 atoms, 54 k-points, 432-point k-mesh for the density of states): 56 min on 32 vCPUs (Intel Xeon).", "Together these used 58 vCPU-hours."]}}